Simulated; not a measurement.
{"formula": "SmHS", "space_group": "P-6m2", "property": "refractive index and optical absorption", "method": {"name": "r²SCAN by independent particles, moved to HSE06's gap, without excitons, local fields, phonons or spin–orbit coupling", "program": "our DFT code", "known_error": "We have no test with 4f electrons held in the core, and in our tests on 54 other crystals with direct gaps over 1.2 eV, it missed the refractive index measured below the gap by 3% on average."}, "notes": ["The 4f electrons of Sm are held in the core, so every transition from or to them is missing, and the real crystal can absorb light below these onsets.", "The onsets share the error of HSE06's gap. In our tests on six semiconductors with 4f electrons in the core, HSE06's gap was narrower than the measured one, mostly an edge of absorption, by 0.35 eV on average and by up to 0.6.", "The remaining notes are on the crystal's structure and ground state.", "Sm is calculated as trivalent, with its 4f electrons held in the core, so their moment and levels are left out. Its PAW file is pslibrary's, regenerated with an added f projector that was set by agreement with VASP.", "Sm's empty 4f level may really lie below the conduction band, and narrow the gap.", "The gap in r²SCAN is usually too narrow, unless a real 4f level lies inside it."], "caution": "Some of these results are doubtful; see the notes after them.", "structure": {"cell": {"a": 3.839, "c": 3.824}, "sites": [["Sm", "1a", 0, 0, 0], ["H", "1c", "1/3", "2/3", 0], ["S", "1f", "2/3", "1/3", 0.5]], "relaxed_in": "r²SCAN", "starting_structure": "a calculated one from the Alexandria database"}, "values": {"refractive_index_at_long_wavelengths": 2.6, "electronic_permittivity": 6.76, "refractive_index_at_589_nm": 2.76, "refractive_index_at_589_nm_by_polarisation": {"across c": 2.78, "along c": 2.71}, "birefringence_at_long_wavelengths": 0.046, "birefringence_at_589_nm": 0.076, "abbe_number": null, "onset_of_direct_absorption_at_1_per_μm_eV": 3.06, "onset_above_band_gap_eV": 0.58, "onset_of_direct_absorption_at_10_per_μm_eV": 3.96, "direct_absorption_at_589_nm_per_μm": 0, "efficiency_of_an_ideal_solar_cell_0.5_μm_thick_by_direct_absorption_percent": 3.0}, "ground_state": {"method": "r²SCAN", "program": "our DFT code", "energy_above_hull_meV_per_atom": 0, "magnetic_order_without_4f_moments": "none"}, "notes_on_the_results": {"notes": ["Every transition is moved up by 0.42 eV, which makes the least direct gap 3.06 eV, as in HSE06. The band gap in HSE06 is 2.48 eV, and without phonons nothing is absorbed between the two.", "The transition across r²SCAN's least direct gap, at A, is allowed: its Kane energy 2|p|²/m is 10.77 eV, as a mean over polarisations (16 across c and 0.00 along c). That is summed over the 2 transitions within about 0.03 eV of the lowest.", "Some polarisation reaches 1 per μm at 3.06 eV, and at 3.96 eV all of them do, a spread of 0.90 eV. By axis, it is first reached at 3.06 eV across c and 3.96 eV along c.", "Up to 10 eV, the mean ε₂, smoothed by 0.1 eV, has peaks of 12 at 4.8 eV and 12 at 6.3 eV.", "The mean index rises by 0.1360 from 656 to 486 nm, for an Abbe number of 12.9, which doesn't count, since with phonons the crystal would absorb some of that light across its indirect gap.", "Sunlight (AM1.5G) offers 6.4 mA/cm² above the band gap of 2.48 eV, of which a film 500 nm thick on a mirror, with no reflection at its front, absorbs 1.5 by direct transitions. With only the radiative loss of a perfect absorber with that gap, a film's efficiency would be 3.0%. With so indirect a gap a real film also absorbs with a phonon's help, as silicon does, and could be far more efficient."]}, "run_times": {"this_property": ["Our DFT code, HSE06 single point (3 atoms, 6×6×6 k-mesh): 6 s on 16 vCPUs (Intel Xeon).", "Our DFT code, r²SCAN single point with independent-particle optics (3 atoms, 8×8×8 k-mesh, 25 bands, k·p interpolation between the k-points): 15 s on 4 vCPUs (Intel Xeon).", "Our DFT code, r²SCAN single point with independent-particle optics (3 atoms, 8×8×8 k-mesh, 1 k-point for the optics, 11 empty bands): 9 s on 4 vCPUs (Intel Xeon).", "Together these used 3.2 vCPU-minutes."]}}